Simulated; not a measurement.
{"formula": "BiF5", "space_group": "I4/m", "property": "infrared spectrum", "method": {"name": "r²SCAN+rVV10, from the harmonic vibrations at Γ and the Born charges, with the response to a field in r²SCAN", "program": "dft", "known_error": "In our tests of r²SCAN on 200 measured infrared and Raman lines of 41 crystals, half of the frequencies were within 1.6% and nine in ten within 7%, soft ones worst, but no intensity was compared with a measurement."}, "notes": ["The lines are at their harmonic, transverse frequencies. Stability away from Γ wasn't calculated. Intensities are areas, averaged over directions and for a mole of the formula as it's written. A relative one has the largest as 100, and is null where symmetry forbids the line. Brackets give the direction of the field that is absorbed. Only the main shares of the kinetic energy are given. A line with no motion named may still stretch bonds.", "The values leave out spin–orbit coupling.", "The remaining notes are on the crystal's structure and ground state.", "The gap of a halide in r²SCAN+rVV10 is typically 25 to 35% too narrow, by our tests."], "caution": "The crystal's structure or ground state is in some doubt; see the notes after the results.", "structure": {"cell": {"a": 6.29, "c": 4.26}, "sites": [["Bi", "2a", 0, 0, 0], ["F", "2b", 0, 0, 0.5], ["F", "8h", 0.1019, 0.2955, 0]], "relaxed_in": "r²SCAN+rVV10", "starting_structure": "a measured one from the Crystallography Open Database"}, "values": {"infrared_active_lines": 5, "strongest_line_cm-1": 444, "its_intensity_km_per_mol": 427, "total_intensity_km_per_mol": 1090, "highest_polar_longitudinal_frequency_cm-1": 627, "lines": [{"frequency_cm-1": 118, "symmetry": "Au (∥ c)", "relative_intensity": 49, "raman_active": false, "kinetic_energy": "F 72%, Bi 28%"}, {"frequency_cm-1": 123, "symmetry": "Bu", "relative_intensity": null, "raman_active": false, "kinetic_energy": "F 100%"}, {"frequency_cm-1": 126, "symmetry": "Ag", "relative_intensity": null, "raman_active": true, "kinetic_energy": "F 100%"}, {"frequency_cm-1": 159, "symmetry": "Eu (⊥ c)", "relative_intensity": 12, "raman_active": false, "kinetic_energy": "F 95%"}, {"frequency_cm-1": 177, "symmetry": "Eg", "relative_intensity": null, "raman_active": true, "kinetic_energy": "F 100%"}, {"frequency_cm-1": 191, "symmetry": "Eu (⊥ c)", "relative_intensity": 25, "raman_active": false, "kinetic_energy": "F 88%"}, {"frequency_cm-1": 251, "symmetry": "Bg", "relative_intensity": null, "raman_active": true, "kinetic_energy": "F 100%"}, {"frequency_cm-1": 444, "symmetry": "Au (∥ c)", "relative_intensity": 100, "raman_active": false, "kinetic_energy": "F 97%", "motion": "stretches Bi–F"}, {"frequency_cm-1": 554, "symmetry": "Bg", "relative_intensity": null, "raman_active": true, "kinetic_energy": "F 100%", "motion": "stretches Bi–F"}, {"frequency_cm-1": 576, "symmetry": "Ag", "relative_intensity": null, "raman_active": true, "kinetic_energy": "F 100%", "motion": "stretches Bi–F"}, {"frequency_cm-1": 598, "symmetry": "Eu (⊥ c)", "relative_intensity": 68, "raman_active": false, "kinetic_energy": "F 86%", "motion": "stretches Bi–F"}]}, "measured": ["The measured highest infrared-active phonon that isn't an LO mode is 618 cm⁻¹, at 293 K, by infrared spectroscopy, on a polycrystalline sample (Wassermann and Kraus, Acta Crystallographica Section E: Crystallographic Communications, 2024).", "A measured frequency includes anharmonicity, which a harmonic one leaves out, and a mode that the measurement doesn't see can lie higher."], "ground_state": {"method": "r²SCAN+rVV10", "program": "dft", "energy_above_hull_meV_per_atom": 0, "magnetic_order": "none"}, "notes_on_the_results": {"notes": ["By symmetry, the optical modes are 2Ag + 2Bg + Eg, seen in Raman spectra alone; 2Au + 3Eu, seen in infrared spectra alone; and Bu, seen in neither.", "The Born charges, as means over directions and each element's atoms, are 4.30 for Bi and −0.86 for F.", "The remaining notes are on the crystal's structure and ground state.", "Its volume ends 8% smaller than in the measured structure from which it began. The calculation leaves out thermal and zero-point expansion.", "Learned potentials relaxed some other structures of this formula and put them higher, and DFT didn't calculate them, so one may still be lower."]}, "run_times": {"this_property": ["r²SCAN+rVV10 finite-difference Γ-point phonons with their ground state (6 atoms, 108 k-points): 11 s on 16 vCPUs (AMD EPYC).", "r²SCAN DFPT permittivity and Born charges with their ground state (6 atoms, 108 k-points, further k-points of its own for the field's response): 13 s on 4 vCPUs (AMD EPYC).", "Together these used 3.8 vCPU-minutes."]}}